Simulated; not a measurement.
{"formula": "LiCa2AcSe4", "space_group": "P2/m", "property": "orbital make-up of the electronic states", "method": {"name": "r²SCAN+rVV10, with Löwdin's projections of the states", "program": "our DFT code", "known_error": "In our tests on 61 crystals, our DFT code and VASP agreed within 0.05 eV on a centre and 1 point on a share nine times in ten, but another choice of orbitals often changes a share by 10 to 60% of itself, and typically moves a centre by 0.1 eV, or by 0.3 for an early metal's d and 0.7 for a metal's p."}, "notes": ["Our DFT code projects the states on free atoms' orbitals, made orthogonal by Löwdin's method, and our own script averages over energy, so counts and shares are approximate.", "A shell's centre is the mean energy of the middle 80% of its filled states, over all its element's atoms, and its marks are the means around their 10% and 90% points. Its count includes its share of the bonds, so a formally empty shell has one too.", "Energies are from the valence-band top, and states are counted down to −12 eV, or −17 for Ac 6d and Se 4p. A shell may have gaps between its marks, so its centre is a mean and needn't be a level. Weight in a distant band can pull a mark far out, and the centre too.", "The shares of the highest filled and the lowest empty state are means over any states that are degenerate with them. Those within 0.3 eV can differ, since a flatter band nearby can outweigh that state.", "The rest of the states lies in shells that aren't named, such as most elements' outer s, or in no orbital, as between the atoms. Most metals' empty p shells aren't projected on, so their neighbours' counts and shares take in part of that weight.", "The empty d shell of Ca is projected on for the shares, and not for the counts.", "The d shells of Ca and Ac are wide enough to take in part of the neighbours' states, so their weight in the filled states can be too high.", "The f shell of Ac is empty in the free atom, so its count is mixed in from other states, and its weight in the filled states depends much on the projection.", "These states are calculated without spin–orbit coupling, which would split Se 4p.", "The remaining notes are on the crystal's structure and ground state.", "The gap in r²SCAN+rVV10 is typically 20 to 30% too narrow, by our tests."], "values": {"filled_shells": {"Ac 6d": {"electrons_per_atom": 1.9, "centre_eV": null, "lower_mark_eV": null, "upper_mark_eV": -1.1}, "Ac 5f": {"electrons_per_atom": 0.5, "centre_eV": -2.27, "lower_mark_eV": -10.7, "upper_mark_eV": -0.5}, "Se 4p": {"electrons_per_atom": 5.1, "centre_eV": -1.47, "lower_mark_eV": -2.7, "upper_mark_eV": -0.5}}, "shares_within_0.3_eV_of_the_valence_band_top_percent": {"Se 4p": 91, "Ca 3d": 3, "Ac 5f": 2, "Ac 6d": 2, "the rest": 2}, "shares_within_0.3_eV_of_the_conduction_band_bottom_percent": {"Ac 6d": 61, "Ca 3d": 30, "Se 4p": 4, "Ac 5f": 1, "the rest": 4}, "shares_of_the_highest_filled_state_percent": {"Se 4p": 93, "Ac 5f": 5, "the rest": 2}, "shares_of_the_lowest_empty_state_percent": {"Ac 6d": 61, "Ca 3d": 33, "Se 4p": 2, "the rest": 4}}, "structure": {"cell": {"a": 7.22, "b": 4.297, "c": 7.389, "beta": 108.92}, "sites": [["Li", "1a", 0, 0, 0], ["Ca", "1f", 0, 0.5, 0.5], ["Ca", "1g", 0.5, 0, 0.5], ["Ac", "1e", 0.5, 0.5, 0], ["Se", "2m", 0.2379, 0, 0.7423], ["Se", "2n", 0.2479, 0.5, 0.258]], "relaxed_in": "r²SCAN+rVV10", "starting_structure": "a calculated one from the Alexandria database"}, "ground_state": {"method": "r²SCAN+rVV10", "program": "our DFT code", "energy_above_hull_meV_per_atom": 66, "magnetic_order": "none"}, "notes_on_the_results": {"notes": ["Part of Ac 6d lies far down, among the s bands, which pull its lower mark down to −11.6 eV, and can pull its centre too, which comes out at −3.35 eV, so neither is given as a value."]}, "run_times": {"this_property": ["Our DFT code, r²SCAN+rVV10 single point with density of states, 2 runs (8 atoms, 96 k-points, 832-point k-mesh for the density of states): 32 to 36 s each on 16 vCPUs (Intel Xeon).", "Of these, the runs added for the analysis of the shells (methods run: r²SCAN+rVV10) used 8.5 vCPU-minutes.", "Of these, the runs added for the analysis of the band edges (methods run: r²SCAN+rVV10) used 9.6 vCPU-minutes.", "A calculation may also rest on runs that weren't added for it."]}}